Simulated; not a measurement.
{"formula": "YOF", "space_group": "R-3m", "property": "a dopant's or impurity's charge states, levels and formation energy", "of": {"defect": "Ta on Y's site"}, "series": ["Guests on Y's site in YOF (R-3m)", "Ta on Y's site in different crystals"], "results": {"r²SCAN": {"method": {"name": "r²SCAN supercell at one k-point, searched from several starting structures in PBEsol, corrected for its size, and set against HSE06's band edges, with the energies of the states that are stable or nearly so from a larger supercell of 132 atoms", "program": "VASP 6.6.1 for the supercells and the alignment of the band edges, and our DFT code for the host's permittivities, gap in HSE06 and competing phases, with our own scripts for the search, the relaxations and the size correction", "known_error": "As it's run here, against 33 measured levels of 4d and 5d metals on a site (21 in Si or Ge), this method was 0.18 eV off on average, or 14% of the gap (35% at worst), and mostly too high, where guessing mid-gap is 26% off. Any that it didn't find in the gap (5) count as at its edge. That passed our mark. The tests of the method as it's run here weren't blind: the calculation, and our rules for which values count, were refined after results on those cases had been seen, though nothing was fitted to them. Formation energies were checked only for 8 interstitial 3d metals in Si, and were 0.43 eV (16%) from measured ones on average, and mostly too low.", "formation_energies": "They are VASP's, all lowered by 0.16 eV, which is our DFT code's difference from it on single points at a charge of +2, each with its own elements. That is because VASP's PAW files here are lighter. At a charge of 0 the shifted energy still lies about 0.12 eV below our DFT code's."}, "values": {"host_band_gap_in_HSE06_eV": 6.64, "stable_charges": [2, 1, 0, -2, -3], "further_charges_may_be_stable": true, "transition_levels": [{"charges": "+2/+1", "above_valence_band_eV": 4.55, "below_conduction_band_eV": 2.08}, {"charges": "+1/0", "above_valence_band_eV": 4.96, "below_conduction_band_eV": 1.67}, {"charges": "0/-2", "above_valence_band_eV": 6.04, "below_conduction_band_eV": 0.6}, {"charges": "-2/-3", "above_valence_band_eV": 6.21, "below_conduction_band_eV": 0.43}], "formation_energy_with_fermi_level_at_valence_band_top_eV": {"+2": -6.64, "+1": -2.09, "0": 2.87, "-1": 8.94, "-2": 14.96, "-3": 21.17, "-4": 28.11}, "formation_energy_with_fermi_level_in_mid_gap_eV": 0.0, "growth_for_these_energies": {"favours_the_defect": "most", "chemical_potentials_from_elements_at_0_K_eV": {"Ta": 0.0, "Y": -3.03}, "in_equilibrium_with": ["elemental Ta", "solid YTaO₄ from the Materials Project", "solid Y₃O₂F₅ (structure by analogy)"]}, "unpaired_electrons": {"+2": 0, "+1": 1, "0": 2, "-2": null, "-3": 1}, "capture_of_a_carrier": {"charge_before": 1, "captures": "hole", "zero_phonon_line_eV": 4.55, "relaxation_energy_eV": 1.37, "mean_phonon_energy_meV": 69, "huang_rhys_factor": 20.0, "classical_barrier_to_nonradiative_capture_eV": 1.85, "emission_peak_if_radiative_eV": 3.18, "emission_width_at_300_K_eV": 0.77}}, "bader_charges": {"method": "Bader's partition of r²SCAN's density in our DFT code, on VASP's structures and spins, in units of e. They are usually much smaller than formal charges.", "by_the_cell's_charge": {"+2": {"guest": 3.01, "atom_that_it_replaces": 2.29, "nearest_neighbours": [{"element": "O", "count": 4, "mean_charge": -1.32, "in_the_perfect_crystal": -1.44}, {"element": "F", "count": 1, "mean_charge": -0.81, "in_the_perfect_crystal": -0.85}]}, "+1": {"guest": 2.59, "atom_that_it_replaces": 2.29, "nearest_neighbours": [{"element": "O", "count": 4, "mean_charge": -1.37, "in_the_perfect_crystal": -1.44}, {"element": "F", "count": 1, "mean_charge": -0.83, "in_the_perfect_crystal": -0.85}]}, "0": {"guest": 2.14, "atom_that_it_replaces": 2.29, "nearest_neighbours": [{"element": "O", "count": 4, "mean_charge": -1.41, "in_the_perfect_crystal": -1.44}, {"element": "F", "count": 4, "mean_charge": -0.84, "in_the_perfect_crystal": -0.85}]}, "−2": {"guest": 1.41, "atom_that_it_replaces": 2.29, "nearest_neighbours": [{"element": "O", "count": 4, "mean_charge": -1.41, "in_the_perfect_crystal": -1.44}, {"element": "F", "count": 1, "mean_charge": -0.85, "in_the_perfect_crystal": -0.85}]}, "−3": {"guest": 0.96, "atom_that_it_replaces": 2.29, "nearest_neighbours": [{"element": "O", "count": 4, "mean_charge": -1.42, "in_the_perfect_crystal": -1.44}]}}}, "second_code": {"method": "Our DFT code repeated the stable states in r²SCAN as single points on VASP's structures and spins, with its own PAW files and its own energies of the elements. It then searched each for a lower electronic state, with the spin free and the atoms held. The structures, the band edges, any change in a larger supercell and any hydrogen-like estimate are taken from the first calculation, so those aren't checked.", "levels_above_valence_band": {"(+2/+1)": {"VASP_eV": 4.55, "dft_eV": 4.62, "difference_as_percent_of_the_gap": 1.0}, "(+1/0)": {"VASP_eV": 4.96, "dft_eV": 5.01, "difference_as_percent_of_the_gap": 0.8}, "(0/−2)": {"VASP_eV": 6.04, "dft_eV": 6.03, "difference_as_percent_of_the_gap": -0.2}, "(−2/−3)": {"VASP_eV": 6.21, "dft_eV": 6.18, "difference_as_percent_of_the_gap": -0.4}}, "formation_energy_from_the_elements_in_mid_gap": {"VASP_eV": 3.19, "dft_eV": 3.03, "difference_as_percent": -5.2}, "search_by_charge": {"+2": "It found no state more than 0.05 eV lower.", "+1": "It found no state more than 0.05 eV lower.", "0": "It found no state more than 0.05 eV lower.", "−2": "It found no state more than 0.05 eV lower.", "−3": "It found no state more than 0.05 eV lower."}}, "g0w0": {"method": "Our DFT code ran G₀W₀ from r²SCAN, without spin–orbit coupling, on the host's own cell, with a k-mesh of 8×8×4, and on the defect's closed shells, with the supercell's 66 sites and one k-point. A closed shell's quasiparticle gives the level with the atoms held, and our own code corrects that for the cell's size, taking its charge as a point. VASP's energy of the relaxation that follows is added where an electron leaves, and subtracted where one arrives. A level that takes several electrons at once is the mean of its steps. These levels weren't converged in the cell's size or checked against measurements, and a d or f level can depend strongly on the functional from which G₀W₀ starts.", "host's_gap_eV": 7.62, "levels": {"(+2/+1)": {"r²SCAN's_level_as_percent_of_HSE06's_gap": 69, "G₀W₀'s_level_above_its_valence_band_eV": 5.0, "as_percent_of_its_gap": 66, "steps": [{"from_charge": 2, "to_charge": 1, "G₀W₀'s_level_with_the_atoms_held_eV": 6.26, "r²SCAN's_relaxation_energy_eV": 1.19, "change_in_a_larger_supercell_eV": -0.07}]}, "(−2/−3)": {"r²SCAN's_level_as_percent_of_HSE06's_gap": 94, "G₀W₀'s_level_above_its_valence_band_eV": 6.95, "as_percent_of_its_gap": 91, "steps": [{"from_charge": -2, "to_charge": -3, "G₀W₀'s_level_with_the_atoms_held_eV": 7.87, "r²SCAN's_relaxation_energy_eV": 0.94, "change_in_a_larger_supercell_eV": 0.02}]}}}}, "HSE06": {"method": {"name": "HSE06 supercell at one k-point, with the atoms relaxed from where r²SCAN left them after a search in PBEsol, and also from where the other hybrid did, and corrected for its size, with r²SCAN's changes of energy in a larger supercell of 132 atoms", "program": "Our DFT code, after the semilocal runs in VASP 6.6.1, with our own scripts for the search, the relaxations and the size correction", "known_error": "As it's run here, against 33 measured levels of 4d and 5d metals on a site (21 in Si or Ge), this method was 0.12 eV off on average, or 10% of the gap (32% at worst), and mostly too high, where guessing mid-gap is 26% off. Any that it didn't find in the gap (6) count as at its edge. That passed our mark. The tests of the method as it's run here weren't blind: the calculation, and our rules for which values count, were refined after results on those cases had been seen, though nothing was fitted to them."}, "values": {"host_band_gap_eV": 6.64, "stable_charges": [2, 1, 0, -2, -3], "further_charges_may_be_stable": true, "transition_levels": [{"charges": "+2/+1", "above_valence_band_eV": 4.6, "below_conduction_band_eV": 2.04}, {"charges": "+1/0", "above_valence_band_eV": 5.1, "below_conduction_band_eV": 1.54}, {"charges": "0/-2", "above_valence_band_eV": 6.04, "below_conduction_band_eV": 0.6}, {"charges": "-2/-3", "above_valence_band_eV": 6.29, "below_conduction_band_eV": 0.35}], "capture_of_a_carrier": {"charge_before": 1, "captures": "hole", "zero_phonon_line_eV": 4.6, "relaxation_energy_eV": 1.35, "mean_phonon_energy_meV": 70, "huang_rhys_factor": 19.2, "classical_barrier_to_nonradiative_capture_eV": 1.96, "emission_peak_if_radiative_eV": 3.25, "emission_width_at_300_K_eV": 0.77}}}, "DD-RSH-CAM": {"method": {"name": "DD-RSH-CAM supercell at one k-point, with the atoms relaxed from where r²SCAN left them after a search in PBEsol, and also from where the other hybrid did, and corrected for its size, with r²SCAN's changes of energy in a larger supercell of 132 atoms", "program": "Our DFT code, after the semilocal runs in VASP 6.6.1, with our own scripts for the search, the relaxations and the size correction", "known_error": "As it's run here, against 31 measured levels of 4d and 5d metals on a site (21 in Si or Ge), this method was 0.17 eV off on average, or 13% of the gap (32% at worst), and mostly too high, where guessing mid-gap is 25% off. Any that it didn't find in the gap (6) count as at its edge. That passed our mark. It gave no value for 2 more. The tests of the method as it's run here weren't blind: the calculation, and our rules for which values count, were refined after results on those cases had been seen, though nothing was fitted to them."}, "values": {"host_band_gap_eV": 8.52, "stable_charges": [2, 1, 0, -2, -3], "transition_levels": [{"charges": "+2/+1", "above_valence_band_eV": 5.78, "below_conduction_band_eV": 2.75}, {"charges": "+1/0", "above_valence_band_eV": 6.22, "below_conduction_band_eV": 2.3}, {"charges": "0/-2", "above_valence_band_eV": 7.31, "below_conduction_band_eV": 1.21}, {"charges": "-2/-3", "above_valence_band_eV": 7.71, "below_conduction_band_eV": 0.82}], "capture_of_a_carrier": {"charge_before": 1, "captures": "hole", "zero_phonon_line_eV": 5.78, "relaxation_energy_eV": 1.61, "mean_phonon_energy_meV": 71, "huang_rhys_factor": 22.7, "classical_barrier_to_nonradiative_capture_eV": 2.7, "emission_peak_if_radiative_eV": 4.17, "emission_width_at_300_K_eV": 0.85}, "further_charges_may_be_stable": true}}}, "agreement": "The functionals r²SCAN, HSE06 and DD-RSH-CAM agree that this defect can turn positive (a donor level) or negative (an acceptor level), and that it is stable at a charge of +2, +1, 0, −2 and −3. A level counts here however deep it is, and needn't dope the crystal. Further charges may be stable in each. Of the levels that can be compared, (0/−2) differs most: r²SCAN, HSE06 and DD-RSH-CAM put it 91%, 91% and 86% of the way up their gaps, and differ by 5% of the gap. These results aren't independent: the hybrids start from r²SCAN's structures and spins, or from each other's, and try no other charge, and r²SCAN takes HSE06's band edges. At a charge of −2 their spins differ, with a net moment of 0 μB in r²SCAN, 2 μB in HSE06 and 2 μB in DD-RSH-CAM.", "formation_energy_from_the_elements_in_mid_gap": {"about": "The guest comes from its element at 0 K, and any atom that it replaces returns to its own, so no compound limits their chemical potentials. The Fermi level is in the middle of HSE06's gap, and each method has its own lowest charge there. The elements have r²SCAN's structures and magnetic orders in each method, but for weak moments and moves worth under 0.05 eV, and any change that r²SCAN found in a larger supercell is added in each. Unless it's noted otherwise, the r²SCAN and rev-vdW-DF2 values are VASP's, shifted by our DFT code's difference from it on single points in r²SCAN. The HSE06 value comes from the same code and supercells as its levels, with no dispersion forces. The rev-vdW-DF2 value comes from single points in VASP on r²SCAN's structures and spins, at each charge within 0.5 eV of the lowest in r²SCAN. HSE06's and rev-vdW-DF2's formation energies haven't been checked against measurements. HSE06's value rests on elemental Ta and Y, and a hybrid is poorly suited to a metal with partly filled d bands.", "r²SCAN": {"program": "VASP, shifted towards our DFT code", "charge": 2, "energy_eV": 3.03}, "HSE06": {"program": "our DFT code", "charge": 2, "energy_eV": 2.92, "by_charge_with_fermi_level_at_valence_band_top_eV": {"+2": -3.72, "+1": 0.88, "0": 5.98, "−2": 18.05, "−3": 24.34}}, "rev-vdW-DF2": {"program": "VASP, shifted towards our DFT code", "charge": 2, "energy_eV": 3.28}, "agreement": {"on_the_sign": "they agree", "spread_eV": 0.36, "spread_as_percent_of_the_mean_size": 12}}, "explaining_quantities": {"about": "These are for the first supercell, and the charges that came out stable, except those whose energy is only an estimate. Each functional relaxes from the last one's structure, and stops once it's predicted to gain under 8 meV more (16 in r²SCAN, after its first step), so distances may be a few hundredths of an Å off its own minimum, or still the last one's. One k-point can split bonds that should be equal, by as much as 6% for a soft centre in a narrow gap, and so a splitting of that size doesn't show a real distortion. A guest's move off its site may be false too. Orbitals are Kohn–Sham ones at the supercell's one k-point, which misses the band edges, and count from that functional's own valence-band top with no correction for the cell's charge, so they aren't transition levels. The nearest atoms needn't all be bonded.", "host_band_edges_on_r²SCAN's_structure_with_the_mean_potentials_aligned": {"r²SCAN": {"valence_band_top_eV": 0.0, "conduction_band_bottom_eV": 5.5}, "HSE06": {"valence_band_top_eV": -0.74, "conduction_band_bottom_eV": 5.89}}, "host_static_permittivity_in_r²SCAN_principal_values": [11.8, 12.6, 12.6], "r²SCAN": {"moments_and_shares": "within VASP's atomic spheres", "nearest_atoms_of_the_replaced_atom_Å": {"O": [2.26, 2.26, 2.26, 2.27], "F": [2.42, 2.43, 2.43, 2.43]}, "by_charge": {"+2": {"nearest_atoms_Å": {"O": [1.9, 1.9, 1.9, 2.02], "F": [2.09, 2.71, 2.71, 2.75]}, "guest_off_its_site_Å": 0.2, "largest_move_of_a_host_atom_Å": 0.53, "the_cell's_moment_μB": 0, "highest_filled_orbital": {"eV": -0.07, "percent_on_the_guest": 0}, "lowest_empty_orbital": {"eV": 4.62, "percent_on_the_guest": 76}}, "+1": {"nearest_atoms_Å": {"O": [1.96, 1.97, 2.04, 2.11], "F": [2.21, 2.42, 2.79, 2.8]}, "guest_off_its_site_Å": 0.2, "largest_move_of_a_host_atom_Å": 0.37, "the_cell's_moment_μB": 1, "moment_on_the_guest_μB": 0.69, "highest_filled_orbital": {"eV": 3.95, "percent_on_the_guest": 74}, "lowest_empty_orbital": {"eV": 4.88, "percent_on_the_guest": 76}}, "0": {"nearest_atoms_Å": {"O": [2.15, 2.15, 2.16, 2.22], "F": [2.33, 2.45, 2.47, 2.49]}, "guest_off_its_site_Å": 0.06, "largest_move_of_a_host_atom_Å": 0.15, "the_cell's_moment_μB": 2, "moment_on_the_guest_μB": 1.4, "highest_filled_orbital": {"eV": 4.15, "percent_on_the_guest": 78}, "lowest_empty_orbital": {"eV": 5.53, "percent_on_the_guest": 6}}, "-2": {"is_settled": false, "nearest_atoms_Å": {"O": [2.05, 2.12, 2.13, 2.22], "F": [2.5, 2.64, 2.99], "Y": [2.84]}, "guest_off_its_site_Å": 0.53, "largest_move_of_a_host_atom_Å": 0.45, "the_cell's_moment_μB": 0, "highest_filled_orbital": {"eV": 4.29, "percent_on_the_guest": 51}, "lowest_empty_orbital": {"eV": 5.49, "percent_on_the_guest": 33}}, "-3": {"nearest_atoms_Å": {"O": [1.97, 2.12, 2.29, 2.29], "F": [2.62, 2.77, 3.18], "Y": [2.77]}, "guest_off_its_site_Å": 0.72, "largest_move_of_a_host_atom_Å": 0.42, "the_cell's_moment_μB": 1, "moment_on_the_guest_μB": 0.65, "highest_filled_orbital": {"eV": 4.35, "percent_on_the_guest": 35}, "lowest_empty_orbital": {"eV": 5.5, "percent_on_the_guest": 43}}}}, "HSE06": {"moments_and_shares": "Hirshfeld's and Voronoi's, in our DFT code", "nearest_atoms_of_the_replaced_atom_Å": {"O": [2.26, 2.26, 2.26, 2.26], "F": [2.43, 2.43, 2.43, 2.43]}, "by_charge": {"+2": {"nearest_atoms_Å": {"O": [1.89, 1.89, 1.9, 2.01], "F": [2.09, 2.72, 2.72, 2.76]}, "guest_off_its_site_Å": 0.21, "largest_move_of_a_host_atom_Å": 0.55, "the_cell's_moment_μB": 0, "highest_filled_orbital": {"eV": -0.08, "percent_on_the_guest": 0}, "lowest_empty_orbital": {"eV": 5.98, "percent_on_the_guest": 58}}, "+1": {"nearest_atoms_Å": {"O": [1.96, 1.97, 2.04, 2.1], "F": [2.22, 2.44, 2.78, 2.79]}, "guest_off_its_site_Å": 0.18, "largest_move_of_a_host_atom_Å": 0.36, "the_cell's_moment_μB": 1, "moment_on_the_guest_μB": 0.75, "highest_filled_orbital": {"eV": 4.28, "percent_on_the_guest": 63}, "lowest_empty_orbital": {"eV": 6.34, "percent_on_the_guest": 57}}, "0": {"nearest_atoms_Å": {"O": [2.16, 2.16, 2.16, 2.21], "F": [2.34, 2.45, 2.47, 2.48]}, "guest_off_its_site_Å": 0.05, "largest_move_of_a_host_atom_Å": 0.13, "the_cell's_moment_μB": 2, "moment_on_the_guest_μB": 1.54, "highest_filled_orbital": {"eV": 4.38, "percent_on_the_guest": 66}, "lowest_empty_orbital": {"eV": 6.63, "percent_on_the_guest": 4}}, "-2": {"nearest_atoms_Å": {"O": [2.01, 2.02, 2.02], "F": [2.22], "Y": [2.95, 2.95, 3.17, 3.18]}, "guest_off_its_site_Å": 0.99, "largest_move_of_a_host_atom_Å": 0.23, "the_cell's_moment_μB": 2, "moment_on_the_guest_μB": 1.32, "highest_filled_orbital": {"eV": 4.79, "percent_on_the_guest": 52}, "lowest_empty_orbital": {"eV": 6.73, "percent_on_the_guest": 41}}, "-3": {"nearest_atoms_Å": {"O": [1.96, 2.1, 2.3, 2.31], "F": [2.65, 2.8, 3.22], "Y": [2.76]}, "guest_off_its_site_Å": 0.72, "largest_move_of_a_host_atom_Å": 0.41, "the_cell's_moment_μB": 1, "moment_on_the_guest_μB": 0.78, "highest_filled_orbital": {"eV": 4.8, "percent_on_the_guest": 30}, "lowest_empty_orbital": {"eV": 6.56, "percent_on_the_guest": 35}}}}, "DD-RSH-CAM": {"moments_and_shares": "Hirshfeld's and Voronoi's, in our DFT code", "nearest_atoms_of_the_replaced_atom_Å": {"O": [2.26, 2.26, 2.26, 2.26], "F": [2.43, 2.43, 2.43, 2.43]}, "by_charge": {"+2": {"nearest_atoms_Å": {"O": [1.88, 1.89, 1.89, 2.0], "F": [2.06, 2.76, 2.76, 2.8]}, "guest_off_its_site_Å": 0.22, "largest_move_of_a_host_atom_Å": 0.59, "the_cell's_moment_μB": 0, "highest_filled_orbital": {"eV": -0.08, "percent_on_the_guest": 0}, "lowest_empty_orbital": {"eV": 8.0, "percent_on_the_guest": 55}}, "+1": {"nearest_atoms_Å": {"O": [1.95, 1.96, 2.04, 2.1], "F": [2.21, 2.45, 2.79, 2.8]}, "guest_off_its_site_Å": 0.18, "largest_move_of_a_host_atom_Å": 0.38, "the_cell's_moment_μB": 1, "moment_on_the_guest_μB": 0.77, "highest_filled_orbital": {"eV": 4.36, "percent_on_the_guest": 65}, "lowest_empty_orbital": {"eV": 8.33, "percent_on_the_guest": 51}}, "0": {"nearest_atoms_Å": {"O": [2.16, 2.16, 2.17, 2.22], "F": [2.33, 2.45, 2.47, 2.48]}, "guest_off_its_site_Å": 0.03, "largest_move_of_a_host_atom_Å": 0.13, "the_cell's_moment_μB": 2, "moment_on_the_guest_μB": 1.59, "highest_filled_orbital": {"eV": 4.48, "percent_on_the_guest": 69}, "lowest_empty_orbital": {"eV": 8.54, "percent_on_the_guest": 3}}, "-2": {"nearest_atoms_Å": {"O": [2.01, 2.03, 2.03], "F": [2.21], "Y": [2.97, 2.98, 3.2, 3.21]}, "guest_off_its_site_Å": 0.97, "largest_move_of_a_host_atom_Å": 0.26, "the_cell's_moment_μB": 2, "moment_on_the_guest_μB": 1.42, "highest_filled_orbital": {"eV": 5.33, "percent_on_the_guest": 56}, "lowest_empty_orbital": {"eV": 8.72, "percent_on_the_guest": 6}}, "-3": {"nearest_atoms_Å": {"O": [1.9, 2.13, 2.34, 2.41], "Y": [2.82], "F": [3.02, 3.08, 3.19]}, "guest_off_its_site_Å": 0.74, "largest_move_of_a_host_atom_Å": 0.9, "the_cell's_moment_μB": 1, "moment_on_the_guest_μB": 0.8, "highest_filled_orbital": {"eV": 5.34, "percent_on_the_guest": 35}, "lowest_empty_orbital": {"eV": 8.4, "percent_on_the_guest": 26}}}}}, "structure": {"host": {"relaxed_in": "r²SCAN", "relaxed_by": "our DFT code", "cell": {"a": 3.796, "c": 18.899}, "sites": [["Y", "6c", 0, 0, 0.2415], ["O", "6c", 0, 0, 0.1213], ["F", "6c", 0, 0, 0.3695]], "starting_structure": "a measured one from the Crystallography Open Database"}, "defect_in_r²SCAN": {"supercell_vectors_Å": [[7.592, -6.575, 0.0], [-7.592, -2.192, 6.3], [-1.898, -7.671, -6.3]], "the_16_nearest_atoms_from_the_guest_by_charge_Å": {"+2": [["O", 0.02, -1.88, -0.26], ["O", 1.65, 0.92, -0.25], ["O", -1.64, 0.94, -0.23], ["O", -0.01, 0.02, -2.02], ["F", 0.01, 0.01, 2.09], ["F", -2.05, -1.21, 1.29], ["F", 0.03, 2.4, 1.27], ["F", 2.09, -1.22, 1.31], ["Y", 0.01, -2.21, -2.69], ["Y", 1.91, 1.1, -2.71], ["Y", -1.92, 1.11, -2.72], ["Y", -1.84, 3.33, 0.22], ["Y", -3.82, -0.05, 0.23], ["Y", 1.88, 3.33, 0.22], ["Y", 3.83, -0.04, 0.23], ["Y", -1.96, -3.31, 0.24]], "+1": [["O", 1.77, 0.79, -0.28], ["O", -1.77, 0.81, -0.27], ["O", 0.0, -2.01, -0.37], ["O", -0.01, -0.09, -2.11], ["F", 0.0, -0.08, 2.21], ["F", 0.01, 2.14, 1.14], ["F", -2.07, -1.35, 1.29], ["F", 2.08, -1.35, 1.3], ["Y", 1.9, 0.97, -2.7], ["Y", -1.91, 0.97, -2.71], ["Y", 0.0, -2.3, -2.69], ["Y", -1.88, 3.18, 0.17], ["Y", 1.89, 3.19, 0.18], ["Y", -3.82, -0.16, 0.19], ["Y", 3.83, -0.16, 0.19], ["Y", 1.91, -3.38, 0.18]], "0": [["O", -1.81, 1.06, -0.46], ["O", 0.01, -2.1, -0.47], ["O", 1.82, 1.05, -0.47], ["O", 0.0, 0.01, -2.22], ["F", 0.01, 0.02, 2.33], ["F", -1.9, -1.1, 1.09], ["F", 1.92, -1.1, 1.1], ["F", 0.01, 2.23, 1.09], ["Y", 0.01, -2.17, -2.76], ["Y", -1.88, 1.09, -2.76], ["Y", 1.89, 1.09, -2.76], ["Y", -1.89, -3.26, 0.06], ["Y", -3.77, 0.0, 0.07], ["Y", 1.91, -3.26, 0.06], ["Y", -1.87, 3.28, 0.06], ["Y", 1.88, 3.28, 0.06]], "-2, not settled": [["O", -1.77, 0.99, 0.32], ["O", 0.26, -2.11, -0.11], ["O", 1.98, 0.78, -0.11], ["O", 0.46, -0.28, -2.15], ["F", 0.26, 1.99, 1.5], ["F", -1.7, -1.31, 1.54], ["Y", -1.55, 0.87, -2.21], ["F", 0.22, -0.18, 2.98], ["F", 2.35, -1.37, 1.65], ["Y", 2.14, 0.98, -2.39], ["Y", 0.19, -2.37, -2.39], ["Y", -1.68, 3.14, 0.47], ["Y", -3.59, -0.17, 0.48], ["Y", 2.05, 3.06, 0.45], ["Y", -1.67, -3.36, 0.43], ["Y", 2.1, -3.37, 0.48]], "-3": [["O", -1.68, 0.95, 0.4], ["O", 0.52, -0.31, -2.03], ["O", 2.19, 0.66, 0.03], ["O", 0.49, -2.24, 0.03], ["F", 0.35, 1.95, 1.72], ["F", -1.64, -1.37, 1.76], ["Y", -1.5, 0.84, -2.17], ["F", 0.34, -0.25, 3.15], ["Y", 2.25, 0.92, -2.24], ["Y", 0.3, -2.43, -2.24], ["F", 2.5, -1.47, 1.81], ["Y", -1.54, 3.1, 0.58], ["Y", -3.46, -0.27, 0.59], ["Y", 2.11, 2.91, 0.56], ["Y", -1.5, -3.33, 0.55], ["O", -1.64, 3.09, -1.71]]}}}, "notes": {"on all the methods": ["Charges from +2 to −4 were calculated, in a supercell of 66 atoms whose images lie 10.0 Å apart. There, at one mean-value k-point, away from Γ, VASP relaxed 124 defect structures with PBEsol, and then, with r²SCAN, the best at each charge that the defect held. A relaxation stops, often at its first step in the second functional, once it is predicted to gain under 4 meV more in the first or 8 meV in the second (16 after its first step), and that gain is counted. One that runs out of steps may have up to 50 meV left. The size correction (after Kumagai and Oba) uses a static permittivity of 11.8 to 12.6 by axis. Of the structures in PBEsol, 68 began from random distortions, at charges of +2, +1, 0, −1, −2, −3 and −4, and one of these came to no usable end. Where PBEsol left other forms near the best there, the lowest few were relaxed in r²SCAN too. Last, 15 in PBEsol began from the best structure of a nearby charge. That stage found no clearly lower state that is counted. Since the first supercell's size can decide between close structures, six more of them, at charges of +2, −1, −2, −3 and −4, were relaxed in r²SCAN in a larger one too. No clearly lower state came of that.", "The search was cut short on the side of more negative charges, so one that isn't counted may be stable near the conduction band.", "Only the nearest neighbours are listed, so longer bonds may be left out.", "Every value leaves out spin–orbit coupling, which in r²SCAN hardly changes the host's gap. It is strong in the 5d shell of Ta, so any level or spin that involves that shell is less sure.", "The host was relaxed with its symmetry kept. On a coarser k-mesh that both codes took, VASP's gap with the supercell's PAW files differs from our DFT code's in HSE06 by −0.002 eV (+0.0%), and in DD-RSH-CAM by +0.013 eV (+0.2%).", "DD-RSH-CAM's share of exact exchange comes from the electronic permittivity in r²SCAN, and wasn't made self-consistent. Fitted to the screening in the random-phase approximation on r²SCAN's bands, its inverse range is 1.47 Å⁻¹.", "The search can still miss a lower structure. In 91 settled defects of a random sample, twelve further random starting structures at each charge that they held lowered the least energy at some Fermi level by over 0.1 eV in 11, in r²SCAN's first supercell. The median of those falls was 0.4 eV (17% of the gap), and the largest 1.9 eV. Counting unstable charges too, 27 of 424 states fell by over 0.1 eV. This record's values include no such further random structures.", "To scale any error here, 0.1 eV is 1.5% of this crystal's gap in HSE06. The tests and other runs of ours that the methods' notes cite mostly used earlier builds of the programs."], "on r²SCAN": ["Aligned by the mean electrostatic potential, HSE06's valence-band top lies 0.74 eV below r²SCAN's, and its conduction-band bottom 0.39 eV above r²SCAN's, whose gap is 5.50 eV with the supercell's settings. Unless it is said below, a deep level stays put while those edges move, so its depth changes by that edge's shift.", "With r²SCAN, VASP also relaxed the states that are stable or nearly so in a larger supercell, of 132 atoms whose images lie 12.8 Å apart, and corrected them likewise. That changed their energies by +0.12 eV at +2, +0.04 eV at +1, −0.01 eV at 0, +0.05 eV at −1, +0.09 eV at −2, +0.11 eV at −3 and +0.35 eV at −4. The results include those changes, while the structures and the relaxation that follows a capture are the first cell's. Any other charge takes the change of the nearest one that was repeated. Counting from the valence-band top, the first cell alone gave (+2/+1) at 4.63 eV; (+1/0) at 5.02 eV; (0/−2) at 5.99 eV; (−2/−3) at 6.19 eV. A still larger cell might move the formation energy by up to as much again, either way.", "The level (0/−2) takes more than one electron at once, but there the charge −1 lies 0.03 eV higher, so near that a negative U isn't shown.", "At a charge of +2, it has 4 O at 1.90 to 2.02 Å and 1 F at 2.09 Å, where Y had 4 O at 2.26 Å and 4 F at 2.43 Å (of which 3 F are now 2.71 to 2.75 Å away). At a charge of +1, with one unpaired electron and 85% of the atoms' spin on one Ta, it has 4 O at 1.96 to 2.11 Å and 2 F at 2.21 to 2.42 Å, where Y had 4 O at 2.26 Å and 4 F at 2.43 Å (of which 2 F are now 2.80 Å away). At a charge of 0, with two unpaired electrons and 86% of the atoms' spin on one Ta, it has 4 O at 2.15 to 2.22 Å and 4 F at 2.33 to 2.49 Å, where Y had 4 O at 2.26 Å and 4 F at 2.43 Å. At a charge of −2, it has 4 O at 2.05 to 2.22 Å and 1 F at 2.50 Å, where Y had 4 O at 2.26 Å and 4 F at 2.43 Å (of which 3 F are now 2.64 to 3.18 Å away), and lies 0.5 Å off the site. At a charge of −3, with one unpaired electron and 77% of the atoms' spin on one Ta, it has 4 O at 1.97 to 2.29 Å and 1 F at 2.62 Å, where Y had 4 O at 2.26 Å and 4 F at 2.43 Å (of which 3 F are now 2.77 to 3.42 Å away), and lies 0.7 Å off the site.", "At a charge of +1 the defect can capture a hole from the valence-band top, which frees 4.55 eV. The atoms then move, by 2.7 amu^½ Å in mass-weighted distance, and give 1.37 eV to phonons, so the emission peaks at 3.18 eV. Of that relaxation, 0.51 eV is the correction for the cell's size, mostly for the ions' polarisation beyond it. The motion and its forces are only those within the cell. By the forces that set off that motion, the phonons' mean energy is 69 meV, and so the Huang–Rhys factor is 20. That makes the band 0.72 eV wide at half its height in the cold, and 0.77 eV at 300 K. The two states' parabolas cross 1.9 eV up, which is the classical barrier to capture without light. Any error in HSE06's gap passes into these energies. Stiff modes rule the phonons' mean energy, so the Huang–Rhys factor is a lower bound. This isn't the light of a transition within Ta's own d or f shells, which wasn't calculated. The hole is taken from its band's edge, though by this method it first traps itself in this crystal, by 0.97 eV, which would lower the zero-phonon line by as much. In our tests of an earlier version of this method in GaN, emission peaks were 0.15 to 0.9 eV too low, or 4 to 26% of its gap.", "Where Ta has a partly filled d or f shell, its levels are less sure, since r²SCAN misplaces such a shell. The spin isn't settled, since in the first supercell, with two unpaired electrons the charge of −2 lies only about 0.06 eV higher than with none.", "F₂ and O₂ are taken as no richer than at 1000 K and 1 bar, and all else is at 0 K. With the Fermi level less than 3.32 eV above the valence-band top its energy is below zero, so it would form until it had pushed the Fermi level back.", "The size correction reaches 1.9 eV in the first supercell, so the energy at a charge of −4 is less sure. By this method, the last electron at a charge of −2 and −3 is bound hardly more deeply, if at all, than one that traps itself in the perfect crystal, which gains perhaps 0.66 eV with its self-interaction avoided. So it may belong or pass to the host, and those charges may not be stable. HSE06 often makes so wide a gap too narrow, by a few tenths of an eV or, in the widest, by over 2 eV, so levels may lie further from one edge or both than is given, and one just inside the true gap may be missed. The edges' error also passes into the formation energies of charged states, and of those with a shallow or localised carrier.", "The chemical potentials rest on energies at 0 K in r²SCAN, by our DFT code, of the elements, the host and any competing phases, each relaxed within its symmetry and searched for lower magnetic states in small cells. Those phases were picked from lists of known and predicted crystals by earlier calculations and learned potentials' estimates, so one may have been missed. Unmeasured cells that seem to be only the host with a little of the guest weren't counted.", "The potentials depend on a compound of which our lists have no measured structure. If it isn't really so stable, the defect would usually cost less."], "on HSE06": ["Our DFT code then relaxed the perfect cell and eleven of the defect's structures in HSE06, on the same lattice. The perfect cell's atoms moved by up to 0.01 Å, which gained 0.02 eV, and the defect's structures were given the same moves beforehand. The valence-band top and the gap of 6.64 eV are HSE06's by our DFT code for the crystal's own cell, whose atoms were relaxed likewise, but on a k-mesh and with its symmetry kept. That hardly changed the gap.", "At each structure's end our DFT code searched for a lower electronic state, with the net spin free. The atoms were held in that search, so it can miss a state that is lower only once they have moved. For the states that count it found none more than 0.03 eV lower.", "At a charge of −3 the defect was also relaxed from the structure and spin that it has in DD-RSH-CAM, which gave no clearly lower state that it holds tightly.", "With r²SCAN, VASP also relaxed the states that are stable or nearly so in a larger supercell, of 132 atoms whose images lie 12.8 Å apart, and corrected them likewise. That changed their energies by +0.12 eV at +2, +0.04 eV at +1, −0.01 eV at 0, +0.05 eV at −1, +0.09 eV at −2, +0.11 eV at −3 and +0.35 eV at −4. HSE06 wasn't run in that cell, and its energies at those charges are given the same changes. Any other charge takes the change of the nearest one that was repeated.", "As the Fermi level rises through the gap, the defect's charge goes from +2 to +1, then 0, then −2, then −3. (+2/+1) lies 4.60 eV above the valence-band top and 2.04 eV below the conduction-band bottom. (+1/0) lies 5.10 eV above the valence-band top and 1.54 eV below the conduction-band bottom. (0/−2) lies 6.04 eV above the valence-band top and 0.60 eV below the conduction-band bottom. It takes more than one electron at once, but there the charge −1 lies 0.02 eV higher, so near that a negative U isn't shown. (−2/−3) lies 6.29 eV above the valence-band top and 0.35 eV below the conduction-band bottom.", "Counting from the valence-band top, the study from r²SCAN's energies, in the same gap, has (+2/+1) at 4.55 eV; (+1/0) at 4.96 eV; (0/−2) at 6.04 eV; (−2/−3) at 6.21 eV.", "At a charge of +2, it has 4 O at 1.89 to 2.01 Å and 1 F at 2.09 Å, where Y had 4 O at 2.26 Å and 4 F at 2.43 Å (of which 3 F are now 2.72 to 2.76 Å away). At a charge of +1, with one unpaired electron and 75% of the atoms' spin on one Ta, it has 4 O at 1.96 to 2.10 Å and 2 F at 2.22 to 2.44 Å, where Y had 4 O at 2.26 Å and 4 F at 2.43 Å (of which 2 F are now 2.79 Å away). At a charge of 0, with two unpaired electrons and 77% of the atoms' spin on one Ta, it has 4 O at 2.16 to 2.21 Å and 4 F at 2.34 to 2.48 Å, where Y had 4 O at 2.26 Å and 4 F at 2.43 Å. At a charge of −2, with two unpaired electrons and 65% of the atoms' spin on one Ta, it has 3 O at 2.02 Å and 1 F at 2.22 Å, where Y had 4 O at 2.26 Å and 4 F at 2.43 Å (of which 1 O is now 3.19 Å away and 3 F are now 3.28 to 3.36 Å away), and lies 1.0 Å off the site. At a charge of −3, with one unpaired electron and 74% of the atoms' spin on one Ta, it has 4 O at 1.96 to 2.31 Å, where Y had 4 O at 2.26 Å and 4 F at 2.43 Å (of which 4 F are now 2.65 to 3.43 Å away), and lies 0.7 Å off the site.", "The defect's own relaxation in HSE06 gained 0.01 eV at +2, 0.01 eV at +1, 0.01 eV at 0, 0.01 eV at −1, 0.01 eV at −2, 0.03 eV at −3 and 0.02 eV at −4.", "At a charge of +1 the defect can capture a hole from the valence-band top, which frees 4.60 eV. The atoms then move, by 2.6 amu^½ Å in mass-weighted distance, and give 1.35 eV to phonons, so the emission peaks at 3.25 eV. Of that relaxation, 0.48 eV is the correction for the cell's size, mostly for the ions' polarisation beyond it. The motion and its forces are only those within the cell. By the forces that set off that motion, the phonons' mean energy is 70 meV, and so the Huang–Rhys factor is 19. That makes the band 0.73 eV wide at half its height in the cold, and 0.77 eV at 300 K. The two states' parabolas cross 2.0 eV up, which is the classical barrier to capture without light. Any error in HSE06's gap passes into these energies. Stiff modes rule the phonons' mean energy, so the Huang–Rhys factor is a lower bound. This isn't the light of a transition within Ta's own d or f shells, which wasn't calculated. This hybrid's light, as it's calculated here, wasn't checked against measurement.", "Where Ta has a partly filled d or f shell, its levels are less sure, since its starting structures and spins come from semilocal functionals, and a hybrid too can misplace such a shell.", "In the study in r²SCAN, the last electron at a charge of −2 and −3 is bound hardly more deeply, if at all, than one that traps itself in the perfect crystal, which gains perhaps 0.66 eV with its self-interaction avoided. So it may belong or pass to the host, and those charges may not be stable. HSE06 often makes so wide a gap too narrow, by a few tenths of an eV or, in the widest, by over 2 eV, so levels may lie further from one edge or both than is given, and one just inside the true gap may be missed."], "on DD-RSH-CAM": ["Our DFT code then relaxed the perfect cell and eleven of the defect's structures in DD-RSH-CAM, on the same lattice. The perfect cell's atoms moved by up to 0.01 Å, which gained 0.02 eV, and the defect's structures were given the same moves beforehand. The valence-band top and the gap of 8.52 eV are DD-RSH-CAM's by our DFT code for the crystal's own cell, whose atoms were relaxed likewise, but on a k-mesh and with its symmetry kept. That hardly changed the gap. DD-RSH-CAM's share of exact exchange falls from 100% at short range to 31% at long range, which is the inverse of the crystal's electronic permittivity, and is half way between at 0.3 Å.", "At each structure's end our DFT code searched for a lower electronic state, with the net spin free. The atoms were held in that search, so it can miss a state that is lower only once they have moved. For the states that count it found none more than 0.03 eV lower.", "At a charge of −3 the defect was also relaxed from the structure and spin that it has in HSE06, which gave no clearly lower state that it holds tightly.", "With r²SCAN, VASP also relaxed the states that are stable or nearly so in a larger supercell, of 132 atoms whose images lie 12.8 Å apart, and corrected them likewise. That changed their energies by +0.12 eV at +2, +0.04 eV at +1, −0.01 eV at 0, +0.05 eV at −1, +0.09 eV at −2, +0.11 eV at −3 and +0.35 eV at −4. DD-RSH-CAM wasn't run in that cell, and its energies at those charges are given the same changes. Any other charge takes the change of the nearest one that was repeated.", "As the Fermi level rises through the gap, the defect's charge goes from +2 to +1, then 0, then −2, then −3. (+2/+1) lies 5.78 eV above the valence-band top and 2.75 eV below the conduction-band bottom. (+1/0) lies 6.22 eV above the valence-band top and 2.30 eV below the conduction-band bottom. (0/−2) lies 7.31 eV above the valence-band top and 1.21 eV below the conduction-band bottom. It takes more than one electron at once (negative U), and there the charge −1 lies 0.15 eV higher. (−2/−3) lies 7.71 eV above the valence-band top and 0.82 eV below the conduction-band bottom.", "Counting from the valence-band top, the study from r²SCAN's energies, in HSE06's gap of 6.6 eV, has (+2/+1) at 4.55 eV; (+1/0) at 4.96 eV; (0/−2) at 6.04 eV; (−2/−3) at 6.21 eV. That puts (+2/+1) 2.08 eV, (+1/0) 1.68 eV, (0/−2) 0.60 eV and (−2/−3) 0.43 eV below HSE06's conduction-band bottom.", "At a charge of +2, it has 4 O at 1.88 to 2.00 Å and 1 F at 2.06 Å, where Y had 4 O at 2.26 Å and 4 F at 2.43 Å (of which 3 F are now 2.76 to 2.80 Å away). At a charge of +1, with one unpaired electron and 78% of the atoms' spin on one Ta, it has 4 O at 1.95 to 2.10 Å and 2 F at 2.21 to 2.45 Å, where Y had 4 O at 2.26 Å and 4 F at 2.43 Å (of which 2 F are now 2.80 Å away). At a charge of 0, with two unpaired electrons and 79% of the atoms' spin on one Ta, it has 4 O at 2.16 to 2.22 Å and 4 F at 2.33 to 2.48 Å, where Y had 4 O at 2.26 Å and 4 F at 2.43 Å. At a charge of −2, with two unpaired electrons and 70% of the atoms' spin on one Ta, it has 3 O at 2.03 Å and 1 F at 2.21 Å, where Y had 4 O at 2.26 Å and 4 F at 2.43 Å (of which 1 O is now 3.23 Å away and 3 F are now 3.31 to 3.38 Å away), and lies 1.0 Å off the site. At a charge of −3, with one unpaired electron and 78% of the atoms' spin on one Ta, it has 4 O at 1.90 to 2.41 Å, where Y had 4 O at 2.26 Å and 4 F at 2.43 Å (of which 4 F are now 3.02 to 3.48 Å away), and lies 0.7 Å off the site, and one O atom has moved 0.9 Å off its site.", "At a charge of −4 it can rearrange, but the best such structure that was found misses being stable by 0.03 eV where it comes nearest: it has 4 O at 2.05 to 2.21 Å and 1 F at 2.62 Å, where Y had 4 O at 2.26 Å and 4 F at 2.43 Å (of which 3 F are now 2.75 to 3.24 Å away), and lies 0.5 Å off the site.", "The defect's own relaxation in DD-RSH-CAM gained 0.06 eV at +2, 0.03 eV at +1, 0.01 eV at 0, 0.05 eV at −1, 0.04 eV at −2, 0.19 eV at −3 and 0.05 eV at −4.", "At a charge of +1 the defect can capture a hole from the valence-band top, which frees 5.78 eV. The atoms then move, by 2.8 amu^½ Å in mass-weighted distance, and give 1.61 eV to phonons, so the emission peaks at 4.17 eV. Of that relaxation, 0.54 eV is the correction for the cell's size, mostly for the ions' polarisation beyond it. The motion and its forces are only those within the cell. By the forces that set off that motion, the phonons' mean energy is 71 meV, and so the Huang–Rhys factor is 23. That makes the band 0.79 eV wide at half its height in the cold, and 0.85 eV at 300 K. The two states' parabolas cross 2.7 eV up, which is the classical barrier to capture without light. Any error in DD-RSH-CAM's gap passes into these energies. Stiff modes rule the phonons' mean energy, so the Huang–Rhys factor is a lower bound. This isn't the light of a transition within Ta's own d or f shells, which wasn't calculated. This hybrid's light, as it's calculated here, wasn't checked against measurement.", "Where Ta has a partly filled d or f shell, its levels are less sure, since its starting structures and spins come from semilocal functionals, and a hybrid too can misplace such a shell.", "In the study in r²SCAN, the last electron at a charge of −2 and −3 is bound hardly more deeply, if at all, than one that traps itself in the perfect crystal, which gains perhaps 0.66 eV with its self-interaction avoided. So it may belong or pass to the host, and those charges may not be stable. In our tests on oxides of Zn, Cd or main-group metals, DD-RSH-CAM's gap was usually wider than the measured one, in nine of them by 0.7 eV on average. So this gap may be too wide, and levels may lie nearer one edge or both than is given."]}, "run_times": ["HSE06 single point, with a search for lower states, in our DFT code, 2 runs (66 atoms): 245 to 251 s each on 8 vCPUs (AMD EPYC, Intel Xeon).", "HSE06 relaxation, with a search for lower states, in our DFT code, 12 runs (66 atoms): 174 to 1,834 s each on 8 vCPUs (AMD EPYC, Intel Xeon).", "HSE06 band edges of the host in our DFT code (6 atoms): 12 s on 16 vCPUs (AMD EPYC).", "HSE06 relaxation of the host's own cell in our DFT code (6 atoms): 43 s on 8 vCPUs (AMD EPYC).", "HSE06 band edges of the host in our DFT code (6 atoms): 22 s on 8 vCPUs (AMD EPYC).", "DD-RSH-CAM single point, with a search for lower states, in our DFT code, 2 runs (66 atoms): 179 to 415 s each on 8 vCPUs (AMD EPYC).", "DD-RSH-CAM relaxation, with a search for lower states, in our DFT code, 13 runs (66 atoms): 368 to 5,562 s each on 8 vCPUs (AMD EPYC, Intel Xeon).", "DD-RSH-CAM band edges of the host in our DFT code (6 atoms): 27 s on 16 vCPUs (AMD EPYC).", "DD-RSH-CAM relaxation of the host's own cell in our DFT code (6 atoms): 59 s on 8 vCPUs (AMD EPYC).", "DD-RSH-CAM band edges of the host in our DFT code (6 atoms): 104 s on 8 vCPUs (Intel Xeon).", "HSE06 single point of a reference in our DFT code, 2 runs (1 to 2 atoms): 27 to 32 s each on 8 vCPUs (AMD EPYC).", "r²SCAN single point, with a search for lower states, in our DFT code, 6 runs (66 atoms): 31 to 391 s each on 8 vCPUs (AMD EPYC, Intel Xeon).", "r²SCAN single point of a reference in our DFT code, 2 runs (1 to 2 atoms): 4 to 7 s each on 8 vCPUs (AMD EPYC).", "G₀W₀ of the host in our DFT code (6 atoms): 42 s on 16 vCPUs (AMD EPYC).", "G₀W₀ of a doped supercell in our DFT code, 2 runs (66 atoms): 85 to 89 s each on 16 vCPUs (Intel Xeon)."]}